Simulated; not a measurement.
{"molecule": "GeF3Br", "what": "The cross section and rate for the ionisation of bromotrifluorogermane by electrons, with its polarisability, in the gas", "formula": "BrF3Ge", "about": "Each species is calculated as one molecule in vacuum, in its lowest form found. Molecules are chosen to fill series, and some have never been made.", "series": ["The ions of MF3Br, in the gas", "The ions of GeBrX3, in the gas", "The ions of GeF3X, in the gas", "The ions of GeFₙBr, in the gas", "The ions of GeF₄₋ₙBrₙ, in the gas"], "method": {"structure": "The lowest form found of the neutral, a singlet, from starts that the learned potential OrbMol-v2 proposed. It was relaxed in ωB97X-D3(BJ), in PySCF.", "cross_section": "The binary-encounter-Bethe (BEB) model of Kim and Rudd (Phys. Rev. A 50, 3954), a formula with no fitted constant, on the binding and kinetic energies of Hartree–Fock orbitals from PySCF 2.15.1. Those are in def2-TZVP. The level with the largest share (94%) of the orbital that ωB97X-D3(BJ)'s ion lacks is moved to ωB97M-V's vertical ionisation energy, as is any that lies above that, and the others keep Hartree–Fock's energies, which are often too deep. The rates depend strongly on those levels, so they're rougher than the peak. It's the total over all the ions that a collision gives, but leaves out excitation followed by autoionisation. Orbitals of like energies are listed together. Atoms beyond Ne have that basis uncontracted, and SBKJC core potentials, after Huo and Kim (Chem. Phys. Lett. 319, 576). Ionisation from those cores is left out.", "on_G₀W₀'s_levels": "The same sum, on ωB97X-D3(BJ)'s orbitals in that basis, with their binding energies from PySCF's G₀W₀ (density-fitted, by analytic continuation), and with no level moved. Each estimates a band of the photoelectron spectrum, without spin–orbit coupling, though beyond about 20 eV a real band often breaks up into satellites. Levels that DFT puts deeper than 40 eV only keep DFT's energies, and are marked so. A level's make-up is Löwdin's, in the free atoms' orbitals.", "dipole_and_polarisability": "ωB97M-V without its VV10 term, in PySCF, with all electrons in x2c-TZVPPall and diffuse functions. The polarisability is the electronic part alone, from the dipole in small static fields."}, "checks_against_measurements": ["On 13 measured peak cross sections of main-group molecules (etchants, CO2 and halides of Si, Ga, Ge and Sn), BEB on Hartree–Fock's levels is off by a mean of 1.54 Å² (20.6%), and it misses the limits that were set beforehand (20% in values, 50% in their differences, and 85% of those with the right sign). Its mean signed error is -9.8%, and its largest is 3.71 Å². Its differences between related molecules are 38% off, and 10 of the 11 that are clearly not zero have the right sign. On those 13, BEB on G₀W₀'s levels is off by 22.7%, and misses the limits too. On 7 more (alcohols, oxides of nitrogen and C2H2), which are too few to judge, the two are off by 12.5% and 20.6%, or 16.1% and 19.5% with a rough value for SiMe4.", "The rates, and the cross sections away from the peak, aren't checked.", "On 240 measured photoelectron bands up to 20 eV, of 50 small closed-shell molecules with no metal (matched in order), G₀W₀ is off by a mean of 0.24 eV (1.6%) and at most 1.0 eV, which passes the limit of 3% that was set beforehand. On 58 measured first bands of closed shells, many with heavy atoms, G₀W₀ is off by a mean of 0.15 eV (1.3%) and at most 0.5 eV, which passes the limit of 3% that was set beforehand. Radicals' aren't checked.", "On 16 measured polarisabilities (of hydrides, halides, three metallocenes and OsO4), ωB97M-V is off by a mean of 0.31 Å³ (3.6%), which passes the limit of 6% that was set beforehand, as do its trends. It had no case like this one, so this counts as unchecked."], "vertical_ionisation_energy_eV": {"ωB97M-V": 12.25, "PBE0-D3(BJ)": 12.25, "r²SCAN-D4": 12.17, "B2GP-PLYP-D3(BJ)": 12.29, "CCSD(T)": 12.36}, "Hartree–Fock_orbitals_[binding_eV,kinetic_eV,electrons]": [[13.0, 19.3, 4, "moved to the ionisation energy"], [15.2, 33.6, 2], [18.0, 86.3, 6], [18.5, 82.2, 4], [19.2, 71.7, 2], [19.7, 74.5, 4], [22.5, 59.6, 2], [29.8, 13.5, 2], [43.5, 103.1, 6], [716.1, 1013.4, 6]], "BEB_cross_section_Å²": {"15 eV": 0.576, "20 eV": 1.86, "30 eV": 4.57, "50 eV": 7.21, "70 eV": 8.11, "100 eV": 8.32, "200 eV": 7.15, "500 eV": 4.5, "1000 eV": 2.81}, "its_peak": {"eV": 92, "Å²": 8.33}, "BEB_rate_coefficient_for_Maxwellian_electrons_m³_per_s": {"kT = 2 eV": {"value": 7.4e-17, "with_the_methods'_highest_and_lowest_ionisation_energies": [7e-17, 7.8e-17]}, "kT = 3 eV": {"value": 8.3e-16, "with_the_methods'_highest_and_lowest_ionisation_energies": [7.9e-16, 8.5e-16]}, "kT = 5 eV": {"value": 6.9e-15, "with_the_methods'_highest_and_lowest_ionisation_energies": [6.7e-15, 7e-15]}, "kT = 10 eV": {"value": 4.4e-14, "with_the_methods'_highest_and_lowest_ionisation_energies": [4.4e-14, 4.5e-14]}}, "on_G₀W₀'s_levels": {"G₀W₀_levels_[binding_eV,kinetic_eV,electrons,make-up]": [[12.5, 21.1, 4, "94% Br 4p"], [14.4, 47.9, 2, "51% Br 4p, 41% F 2p"], [15.8, 87.2, 6, "99% F 2p"], [16.2, 82.7, 4, "99% F 2p"], [17.1, 61.0, 2, "69% F 2p"], [17.7, 74.9, 4, "86% F 2p"], [20.4, 56.5, 2, "58% F 2p, 22% Ge 4s"], [26.1, 13.9, 2, "83% Br 4s"], [37.5, 103.2, 6, "88% F 2s"], [674.3, 1012.9, 6, "100% F 1s", "DFT's"]], "BEB_cross_section_Å²": {"15 eV": 0.506, "20 eV": 2.21, "30 eV": 5.26, "50 eV": 8.18, "70 eV": 9.16, "100 eV": 9.35, "200 eV": 8.0, "500 eV": 5.02, "1000 eV": 3.13}, "its_peak": {"eV": 92, "Å²": 9.37}, "BEB_rate_coefficient_for_Maxwellian_electrons_m³_per_s": {"kT = 2 eV": 7.1e-17, "kT = 3 eV": 8.7e-16, "kT = 5 eV": 7.7e-15, "kT = 10 eV": 5e-14}, "agreement": "Its first level, at 12.49 eV, is 1% above ωB97M-V's vertical ionisation energy without its spin–orbit shift. Its peak is 13% above that on Hartree–Fock's levels, and its rate at kT = 3 eV is 5% above theirs."}, "in_ωB97M-V": {"dipole_moment_D": 1.83, "mean_polarisability_Å³": 7.16}, "atoms_in_ωB97X-D3(BJ)_Å": "Ge 0.000 0.000 0.000; F 1.293 -0.892 -0.662; F 0.524 1.614 0.151; F -0.269 -0.594 1.575; Br -1.833 -0.150 -1.259", "run_times": ["ωB97X-D3(BJ) relaxations of a neutral species, with its vibrations, and its single points in four functionals and with spin–orbit coupling, and its ions at that structure, its Hartree–Fock orbitals and its dipole in small fields, in PySCF (5 atoms): 430 s on 4 vCPUs (AMD EPYC).", "ωB97X-D3(BJ) single points of a neutral and its cation, with the neutral's Hartree–Fock orbitals and G0W0 levels, in PySCF (5 atoms): 52 s on 4 vCPUs (Intel Xeon)."]}